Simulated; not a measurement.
{"formula": "KLaSiSe4", "space_group": "P2_1", "property": "electric field gradients and quadrupole couplings", "method": {"name": "r²SCAN+rVV10", "program": "dft", "known_error": "In our tests on 74 crystals, 83 quadrupole couplings of various elements lay typically 10% from the measured ones, and within 25% four times in five, though small ones can be far off."}, "notes": ["The gradients are for atoms at rest. Vzz is the tensor's principal value of largest size. A coupling is the size of eQVzz/h, for the isotope's tabulated quadrupole moment Q (Stone, IAEA, INDC(NDS)-0833, 2021). A site's number counts its element's sites in the structure's order.", "The remaining notes are on the crystal's structure and ground state.", "The gap in r²SCAN+rVV10 is typically 20 to 30% too narrow, by our tests."], "values": {"sites": {"K": {"Vzz_1e21_V_per_m2": 0.83, "asymmetry": 0.41, "isotope": "39K", "quadrupole_coupling_size_MHz": 1.21, "highest_NQR_line_MHz": 0.623}, "La": {"Vzz_1e21_V_per_m2": -6.96, "asymmetry": 0.64, "Vzz_axis": "at 36° to its shortest bond (to Se)", "isotope": "139La", "quadrupole_coupling_size_MHz": 34.6, "highest_NQR_line_MHz": 7.1}, "Si": {"Vzz_1e21_V_per_m2": -0.91, "asymmetry": 0.55}, "Se1": {"Vzz_1e21_V_per_m2": 26.5, "asymmetry": 0.13}, "Se2": {"Vzz_1e21_V_per_m2": 22.4, "asymmetry": 0.16}, "Se3": {"Vzz_1e21_V_per_m2": 22.3, "asymmetry": 0.1}, "Se4": {"Vzz_1e21_V_per_m2": 22.6, "asymmetry": 0.04}}}, "structure": {"cell": {"a": 6.812, "b": 6.967, "c": 8.915, "beta": 107.93}, "sites": [["K", "2a", 0.2325, 0, 0.4342], ["La", "2a", 0.2688, 0.0103, 0.947], ["Si", "2a", 0.2877, 0.4829, 0.1892], ["Se", "2a", 0.0922, 0.4814, 0.3506], ["Se", "2a", 0.099, 0.449, 0.9305], ["Se", "2a", 0.4769, 0.7411, 0.7611], ["Se", "2a", 0.4883, 0.75, 0.2269]], "relaxed_in": "r²SCAN+rVV10", "starting_structure": "a calculated one from the Materials Project"}, "ground_state": {"method": "r²SCAN+rVV10", "program": "dft", "energy_above_hull_meV_per_atom": 0, "magnetic_order": "none"}, "run_times": {"this_property": ["r²SCAN+rVV10 single point with electric field gradients (14 atoms, 96 k-points): 21 s on 16 vCPUs (AMD EPYC)."]}}